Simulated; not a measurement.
{"formula": "C16H18N2O3S", "space_group": "P-1", "property": "spin–orbit splittings at the band edges", "method": {"name": "r²SCAN with spin–orbit coupling", "program": "dft", "known_error": "In our tests on 11 semiconductors with no atom heavier than tellurium, r²SCAN's split-off energies were typically 5% under the measured ones (in Carrier and Wei, arXiv:cond-mat/0403409), while its gaps are usually too narrow, and its spin splittings have had only one test against measurement (Sakano et al., arXiv:1205.3005)."}, "notes": ["The bands, and so the gap, were made self-consistent with spin–orbit coupling, with no atom moved.", "The crystal has an inversion, which with time reversal keeps every level twofold, so no band's spins are split.", "Coordinates of k are in the reciprocal axes of the conventional cell.", "The remaining notes are on the crystal's structure and ground state.", "In a crystal of molecules, the gap in r²SCAN+rVV10 was typically 35 to 45% narrower than by G₀W₀ in our tests."], "structure": {"cell": {"a": 7.263, "b": 9.021, "c": 12.18, "alpha": 81.43, "beta": 72.8, "gamma": 74.11}, "sites": [["C", "2i", 0.0748, 0.0563, 0.1424], ["C", "2i", 0.1023, 0.9125, 0.2025], ["C", "2i", 0.1744, 0.0735, 0.0265], ["C", "2i", 0.2205, 0.5207, 0.8833], ["C", "2i", 0.2139, 0.3361, 0.3634], ["C", "2i", 0.2321, 0.7849, 0.1453], ["C", "2i", 0.2401, 0.4178, 0.6033], ["C", "2i", 0.2414, 0.4068, 0.7992], ["C", "2i", 0.2447, 0.479, 0.3926], ["C", "2i", 0.2531, 0.517, 0.4968], ["C", "2i", 0.2641, 0.6256, 0.2004], ["C", "2i", 0.274, 0.6731, 0.4769], ["C", "2i", 0.2904, 0.966, 0.4816], ["C", "2i", 0.3012, 0.947, 0.9672], ["C", "2i", 0.3289, 0.8028, 0.028], ["C", "2i", 0.4019, 0.9651, 0.8411], ["H", "2i", 0.0269, 0.8451, 0.8135], ["H", "2i", 0.0221, 0.8984, 0.292], ["H", "2i", 0.0762, 0.6036, 0.8961], ["H", "2i", 0.1146, 0.3547, 0.8213], ["H", "2i", 0.1161, 0.3605, 0.3068], ["H", "2i", 0.1492, 0.1864, 0.9802], ["H", "2i", 0.1526, 0.2729, 0.4427], ["H", "2i", 0.1617, 1.0016, 0.4467], ["H", "2i", 0.2331, 0.4619, 0.9667], ["H", "2i", 0.2883, 0.0535, 0.5349], ["H", "2i", 0.3372, 0.5833, 0.8519], ["H", "2i", 0.3206, 0.0663, 0.799], ["H", "2i", 0.3549, 0.2633, 0.3181], ["H", "2i", 0.3765, 0.3136, 0.7913], ["H", "2i", 0.4256, 0.9479, 0.4108], ["H", "2i", 0.4264, 0.7018, 0.9847], ["H", "2i", 0.4112, 0.8637, 0.7989], ["H", "2i", 0.4466, 1.0228, 0.1735], ["O", "2i", 0.2184, 0.2864, 0.6175], ["O", "2i", 0.2528, 0.4917, 0.6877], ["O", "2i", 0.2935, 0.5116, 0.1495], ["N", "2i", 0.2621, 0.6074, 0.3182], ["N", "2i", 0.281, 0.7263, 0.3693], ["S", "2i", 0.2824, 0.7915, 0.5746]], "relaxed_in": "r²SCAN+rVV10", "starting_structure": "a measured one from the Crystallography Open Database"}, "values": {"r²SCAN_gap_without_the_coupling_eV": 2.65, "r²SCAN_gap_with_the_coupling_eV": 2.65, "valence_top_at": "near k = (0, 0, 0.42)", "conduction_bottom_at": "near k = (0.33, −0.08, 0.21)", "valence_spin_splitting_meV": 0, "valence_spin_splitting_coefficient_α_eV_Å": 0, "conduction_spin_splitting_meV": 0, "conduction_spin_splitting_coefficient_α_eV_Å": 0}, "ground_state": {"method": "r²SCAN+rVV10", "program": "dft", "energy_above_hull_meV_per_atom": 193, "magnetic_order": "none"}, "notes_on_the_results": {"notes": ["Without the coupling, neither edge is a threefold level that lies clear of the other bands, so no split-off energy is given.", "The remaining notes are on the crystal's structure and ground state.", "Its volume ends 8% smaller than in the measured structure from which it began. The calculation leaves out thermal and zero-point expansion."]}, "run_times": {"this_property": ["r²SCAN single point, 2 runs (80 atoms): 16 s (18 k-points) and 36 s (60 k-points) on 16 vCPUs (Intel Xeon).", "r²SCAN single point with band energies, 2 runs (80 atoms, 18 k-points): 39 s (bands at 53 k-points) and 99 s (bands at 96 k-points) on 16 vCPUs (Intel Xeon).", "r²SCAN+SOC single point with band energies (80 atoms, 18 k-points, with a search for the band edges over many further k-points): 80 s on 16 vCPUs (Intel Xeon).", "Together these used 72 vCPU-minutes."]}}